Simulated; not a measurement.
{"material": "amorphous SiO₂/largely crystalline HfO₂ with an oxide layer of 50% Be and 50% Zr", "family": "dipole layers between amorphous silica and largely crystalline hafnia", "design": {"dopant": "Zr", "codopant": "Be", "share": 50}, "added_cations_1e14_per_cm2": {"Be": 3.63, "Zr": 3.63}, "method": "Learned potentials made this structure. NEP89 quenched the two films, and PET-MAD relaxed them, and then, with every mass set to 25 u, melted the middle of the stack at 5000 K, held it at 3200 K for 4.5 ps, cooled it to 1400 K in 9 ps and then to 100 K, and relaxed it. r²SCAN at 500 eV (PAW, Γ point, dipole correction) then relaxed it for up to 12 steps, towards 0.12 eV/Å. Atoms tagged 0 stayed where the potentials put them, and those tagged 2 moved as one body. The undoped stacks' and crystalline oxides' values were calculated beforehand in the DFT code, with the same PAW files. A threshold shift is the vacuum step of a blank, which is the same stack with a layer of HfO₂, less this stack's.", "check_against_measurements": "This method missed its check: for six elements, differences between mean shifts were 0.32 V off, where 0.25 was allowed and predicting no change gives 0.44. That supports a large change's direction, and not its size. The other quantities are unchecked. No measured shift was compared for Be. No measured shift was compared for Zr.", "limits": "There is no silicon channel, gate metal or fixed charge, and the layer was put at the interface by hand. The potentials have no explicit long-range electrostatics. PET-MAD's energies favour large dipoles more than r²SCAN's do, so it probably exaggerates differences between layers. The slab's free faces can set its gap. The melt's height is fixed by an assumed volume for each oxide, which the added thickness mostly repeats.", "note": "This is one small glass. Its step scatters from glass to glass by 0.6 to 1.2 V, depending on the layer, so only the mean of many is a prediction. A state's shares are as the DFT code divides it among the atoms, and another division would give other shares.", "zero_of_the_shifts": "The blank only adds HfO₂ to HfO₂, which should shift nothing, yet its vacuum step lies 0.26 ± 0.05 V from that of the stack with no layer, for an unknown cause. So the zero of these shifts is unsure by about that much, and those from the blank were mostly more negative than the measured ones.", "threshold_shift_of_all_cells_V": {"mean": 0.034, "standard_error": 0.067, "cells": 128, "mean_from_the_stack_with_no_layer": 0.299}, "r2SCAN": {"vacuum_step_hafnia_less_silica_eV": -1.39, "slab_gap_eV": 4.326, "highest_filled_state_shares": {"O": 0.95, "Si": 0.02, "Hf": 0.02, "Be": 0.0, "Zr": 0.01}, "lowest_empty_state_shares": {"O": 0.31, "Si": 0.01, "Hf": 0.16, "Be": 0.0, "Zr": 0.52}, "threshold_shift_V": -0.505, "largest_force_left_eV_per_angstrom": 0.294, "dopants": {"Be": {"effective_coordination_number": 3.29, "oxygen_bond_angstrom": 1.582, "share_of_its_oxygens_on_Si": 0.58, "share_of_its_oxygens_on_Hf": 0.25}, "Zr": {"effective_coordination_number": 5.06, "oxygen_bond_angstrom": 2.09, "share_of_its_oxygens_on_Si": 0.42, "share_of_its_oxygens_on_Hf": 0.53}}, "Si_O_Si_bridges": 41, "oxygens_on_one_Si": 14, "O_O_bonds": 0}, "structure_from_the_learned_potentials": {"cell_angstrom": [10.5, 10.5, 29.0], "elements": "O O O O Si Si O Si Si Si Si O O Si O O O O Si O O O Si O O O Si Si O Si Si Si Si O O O O Si O O O Si O Si O O O O Si O O O O O O Si Si O Si O O O O O Si O O O O Si O O Hf O O O O O O O O O O O O O O Hf O Hf O Hf O O Hf O O O O O Hf Hf O Hf O O O O O Hf O Hf Hf Hf O Hf O Hf O Hf O O O O O O Hf Hf Hf O Hf O O O Hf Hf Hf O O O O Hf Hf O Be O O O O O Be O O Zr O O Be Zr O Zr Be O Zr O", "tags": "11100110101111110100100100100100010101110111101110000011010011101010010111211112112221122211221212112121222222211222121212121112221211212112111211111111111111111111", "positions_angstrom": [[1.389, 3.273, 10.746], [8.983, 10.244, 12.143], [5.915, 1.703, 16.11], [1.158, 9.436, 7.574], [10.282, 9.322, 8.381], [7.379, 4.531, 11.893], [7.318, 5.649, 15.808], [3.871, 9.848, 6.889], [2.466, 2.354, 11.508], [7.702, 5.45, 6.84], [3.72, 0.254, 9.792], [4.489, 6.983, 11.15], [1.406, 5.864, 11.261], [7.305, 0.887, 15.72], [1.744, 5.643, 16.042], [9.574, 9.559, 14.591], [6.388, 6.367, 6.641], [10.429, 7.899, 11.916], [8.786, 3.986, 9.233], [4.925, 8.612, 6.719], [10.22, 4.707, 9.449], [4.45, 1.598, 9.21], [5.206, 7.167, 7.402], [1.024, 10.185, 12.326], [5.641, 7.363, 8.967], [8.546, 9.056, 5.801], [0.684, 5.607, 14.814], [4.771, 2.083, 7.697], [7.656, 3.997, 6.106], [1.167, 4.725, 10.126], [1.164, 9.407, 5.963], [3.706, 4.853, 8.297], [9.131, 0.048, 6.204], [4.85, 4.922, 9.461], [3.899, 6.18, 7.361], [8.224, 3.717, 10.734], [9.299, 10.493, 7.833], [9.158, 0.331, 13.673], [6.306, 3.486, 12.467], [4.169, 6.741, 15.578], [9.624, 7.906, 7.92], [10.328, 9.512, 11.567], [1.436, 6.721, 13.806], [8.108, 6.117, 14.502], [4.402, 9.694, 10.849], [0.422, 7.996, 5.555], [2.556, 0.976, 10.645], [6.746, 5.803, 11.08], [5.507, 6.238, 10.145], [3.931, 3.467, 7.465], [6.352, 2.299, 7.565], [4.395, 0.877, 6.654], [0.125, 0.099, 5.497], [2.744, 9.601, 5.704], [2.607, 8.152, 12.289], [4.844, 3.069, 13.033], [9.46, 7.758, 6.284], [7.117, 9.811, 16.103], [7.792, 2.586, 6.911], [8.871, 6.288, 6.064], [8.2, 5.122, 13.186], [7.73, 0.936, 14.148], [9.717, 6.423, 15.071], [8.246, 1.367, 5.922], [4.161, 8.408, 11.789], [8.867, 2.793, 8.122], [4.408, 4.205, 14.125], [2.251, 5.004, 8.996], [7.91, 5.144, 8.446], [1.296, 7.126, 12.222], [3.472, 9.816, 8.477], [10.428, 9.529, 9.951], [1.971, 2.469, 18.103], [5.823, 7.697, 17.596], [1.429, 9.446, 23.5], [3.177, 9.439, 19.825], [3.087, 5.997, 19.854], [5.625, 2.612, 19.472], [8.468, 7.534, 17.65], [6.672, 5.947, 23.503], [0.99, 0.712, 17.845], [9.285, 9.923, 17.609], [1.744, 7.695, 21.683], [9.487, 9.45, 23.45], [9.484, 5.955, 23.458], [8.326, 4.261, 17.973], [0.413, 2.351, 19.607], [5.524, 0.698, 23.071], [4.274, 4.205, 21.49], [8.116, 5.951, 21.981], [3.204, 4.455, 17.883], [4.539, 7.652, 19.424], [4.274, 0.698, 21.485], [7.0, 4.2, 21.687], [7.141, 5.91, 17.863], [6.999, 0.699, 21.687], [5.689, 5.93, 19.444], [4.23, 5.958, 23.448], [8.307, 6.078, 19.791], [1.861, 2.157, 12.988], [5.528, 4.199, 23.075], [4.766, 0.672, 19.419], [6.998, 7.7, 21.689], [4.525, 4.274, 19.392], [1.747, 0.698, 21.683], [9.526, 0.699, 21.497], [9.486, 2.449, 23.452], [6.673, 9.45, 23.503], [1.745, 4.202, 21.677], [2.862, 9.447, 21.967], [4.231, 9.45, 23.44], [9.868, 0.598, 19.304], [1.936, 9.432, 18.195], [0.282, 0.697, 23.078], [9.525, 4.202, 21.498], [5.524, 7.699, 23.075], [8.334, 1.744, 16.643], [0.282, 4.198, 23.079], [3.558, 0.601, 17.801], [0.279, 7.696, 23.081], [3.24, 7.691, 17.847], [1.428, 5.944, 23.501], [6.575, 0.671, 18.411], [1.429, 2.451, 23.494], [5.67, 4.314, 17.408], [3.132, 2.497, 19.764], [7.06, 2.63, 17.929], [2.865, 5.949, 21.97], [8.114, 9.449, 21.979], [4.231, 2.45, 23.439], [9.771, 4.061, 19.392], [6.673, 2.449, 23.499], [0.338, 5.894, 19.666], [4.223, 9.289, 15.889], [8.116, 2.449, 21.977], [9.696, 7.651, 19.439], [2.863, 2.451, 21.965], [8.396, 2.333, 19.667], [0.72, 4.116, 17.917], [9.527, 7.696, 21.497], [0.592, 7.668, 17.9], [1.73, 5.925, 18.203], [7.177, 9.294, 18.085], [4.274, 7.698, 21.487], [4.499, 7.864, 16.664], [4.906, 8.582, 13.228], [2.969, 2.633, 16.151], [1.386, 8.88, 16.025], [0.453, 4.202, 14.147], [10.346, 1.416, 13.922], [0.593, 2.766, 13.72], [5.678, 9.295, 19.587], [8.388, 9.37, 19.846], [4.022, 4.768, 15.943], [4.719, 1.644, 13.754], [0.511, 9.435, 19.684], [1.404, 0.666, 13.412], [3.997, 1.019, 15.552], [2.57, 0.037, 14.347], [9.839, 8.595, 16.241], [6.188, 8.173, 13.863], [3.886, 3.102, 11.7], [2.823, 8.588, 14.679], [7.449, 7.509, 14.007]]}, "structure_after_r2SCAN": {"cell_angstrom": [10.5, 10.5, 29.0], "elements": "O O O O Si Si O Si Si Si Si O O Si O O O O Si O O O Si O O O Si Si O Si Si Si Si O O O O Si O O O Si O Si O O O O Si O O O O O O Si Si O Si O O O O O Si O O O O Si O O Hf O O O O O O O O O O O O O O Hf O Hf O Hf O O Hf O O O O O Hf Hf O Hf O O O O O Hf O Hf Hf Hf O Hf O Hf O Hf O O O O O O Hf Hf Hf O Hf O O O Hf Hf Hf O O O O Hf Hf O Be O O O O O Be O O Zr O O Be Zr O Zr Be O Zr O", "tags": "11100110101111110100100100100100010101110111101110000011010011101010010111211112112221122211221212112121222222211222121212121112221211212112111211111111111111111111", "positions_angstrom": [[1.249, 3.195, 10.66], [8.865, 10.118, 12.042], [5.621, 1.557, 15.884], [1.158, 9.436, 7.574], [10.282, 9.322, 8.381], [7.204, 4.41, 11.818], [6.878, 5.239, 15.689], [3.871, 9.848, 6.889], [2.298, 2.24, 11.412], [7.702, 5.45, 6.84], [3.697, 0.239, 9.795], [4.521, 7.056, 11.216], [1.441, 5.763, 11.256], [6.951, 0.655, 15.505], [1.345, 5.248, 15.875], [9.258, 9.44, 14.505], [6.388, 6.367, 6.641], [10.357, 7.772, 11.771], [8.786, 3.986, 9.233], [4.925, 8.612, 6.719], [10.191, 4.75, 9.442], [4.45, 1.598, 9.21], [5.206, 7.167, 7.402], [0.93, 10.018, 12.286], [5.641, 7.363, 8.967], [8.546, 9.056, 5.801], [0.335, 5.367, 14.625], [4.771, 2.083, 7.697], [7.656, 3.997, 6.106], [1.147, 4.68, 10.088], [1.164, 9.407, 5.963], [3.706, 4.853, 8.297], [9.131, 0.048, 6.204], [4.795, 4.952, 9.495], [3.899, 6.18, 7.361], [8.172, 3.663, 10.711], [9.299, 10.493, 7.833], [8.958, 0.213, 13.572], [6.122, 3.333, 12.339], [3.638, 6.492, 15.387], [9.624, 7.906, 7.92], [10.231, 9.395, 11.51], [1.091, 6.579, 13.746], [7.735, 5.891, 14.521], [4.281, 9.714, 10.952], [0.422, 7.996, 5.555], [2.408, 0.907, 10.499], [6.688, 5.736, 11.034], [5.454, 6.276, 10.165], [3.931, 3.467, 7.465], [6.352, 2.299, 7.565], [4.395, 0.877, 6.654], [0.125, 0.099, 5.497], [2.744, 9.601, 5.704], [2.577, 7.994, 12.408], [4.668, 2.872, 12.931], [9.46, 7.758, 6.284], [6.504, 9.548, 15.627], [7.792, 2.586, 6.911], [8.871, 6.288, 6.064], [7.908, 5.032, 13.153], [7.524, 0.851, 13.998], [9.381, 6.085, 15.053], [8.246, 1.367, 5.922], [4.18, 8.434, 11.959], [8.867, 2.793, 8.122], [4.19, 3.975, 14.04], [2.251, 5.004, 8.996], [7.91, 5.144, 8.446], [1.22, 7.03, 12.174], [3.472, 9.816, 8.477], [10.42, 9.522, 9.93], [1.438, 2.068, 17.874], [5.301, 7.295, 17.421], [0.823, 9.046, 23.288], [2.602, 9.086, 19.591], [2.501, 5.6, 19.664], [5.068, 2.207, 19.28], [7.9, 7.136, 17.456], [6.066, 5.548, 23.291], [0.406, 0.316, 17.606], [8.66, 9.454, 17.367], [1.138, 7.296, 21.472], [8.881, 9.051, 23.239], [8.877, 5.555, 23.246], [7.771, 3.848, 17.815], [-0.147, 1.942, 19.358], [4.918, 0.298, 22.86], [3.668, 3.805, 21.278], [7.51, 5.551, 21.769], [2.654, 4.061, 17.712], [3.977, 7.26, 19.247], [3.668, 0.298, 21.273], [6.394, 3.8, 21.475], [6.608, 5.524, 17.731], [6.392, 0.299, 21.475], [5.107, 5.552, 19.298], [3.624, 5.558, 23.236], [7.719, 5.697, 19.592], [1.672, 1.992, 12.878], [4.922, 3.8, 22.863], [4.166, 0.282, 19.217], [6.392, 7.3, 21.478], [3.96, 3.884, 19.21], [1.141, 0.298, 21.471], [8.92, 0.3, 21.285], [8.88, 2.049, 23.24], [6.067, 9.05, 23.291], [1.138, 3.802, 21.466], [2.256, 9.047, 21.755], [3.625, 9.051, 23.228], [9.258, 0.226, 19.021], [1.34, 9.047, 17.973], [-0.325, 0.298, 22.866], [8.919, 3.802, 21.286], [4.918, 7.299, 22.864], [7.932, 1.266, 16.648], [-0.324, 3.799, 22.867], [2.982, 0.389, 17.595], [-0.327, 7.297, 22.87], [2.69, 7.272, 17.675], [0.822, 5.544, 23.289], [5.895, 0.258, 18.07], [0.823, 2.052, 23.282], [5.124, 3.971, 17.258], [2.544, 2.118, 19.57], [6.493, 2.25, 17.757], [2.258, 5.55, 21.758], [7.508, 9.05, 21.767], [3.625, 2.05, 23.227], [9.234, 3.66, 19.186], [6.066, 2.049, 23.287], [-0.253, 5.511, 19.449], [3.771, 9.002, 15.954], [7.51, 2.049, 21.766], [9.117, 7.277, 19.213], [2.257, 2.051, 21.753], [7.82, 1.897, 19.479], [0.171, 3.735, 17.703], [8.92, 7.296, 21.285], [0.034, 7.285, 17.684], [1.178, 5.535, 18.021], [6.592, 8.918, 17.863], [3.667, 7.298, 21.275], [3.982, 7.505, 16.544], [4.924, 8.63, 13.378], [2.573, 2.367, 15.906], [0.899, 8.533, 15.855], [0.133, 4.045, 13.806], [10.159, 1.266, 13.84], [0.383, 2.598, 13.535], [5.11, 8.913, 19.383], [7.76, 8.983, 19.61], [3.522, 4.478, 15.782], [4.47, 1.424, 13.6], [-0.1, 9.059, 19.447], [1.219, 0.515, 13.362], [3.669, 0.785, 15.413], [2.268, -0.173, 14.342], [9.317, 8.182, 15.975], [6.181, 8.508, 14.37], [3.707, 2.987, 11.611], [2.468, 8.314, 14.648], [7.309, 7.45, 14.388]]}, "run_times": ["melt and quench of 2 cells with the learned potential PET-MAD, 64 runs (164 atoms): 2,131 to 5,766 s each on 4 vCPUs (AMD EPYC, Intel Xeon).", "r²SCAN relaxation, 128 runs (164 atoms): 101 to 643 s each on 16 vCPUs (AMD EPYC, Intel Xeon).", "HSE06 single point, 4 runs (164 atoms): 531 to 794 s each on 16 vCPUs (AMD EPYC, Intel Xeon)."]}